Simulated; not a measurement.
{"formula": "KEuAg2Te4", "space_group": "P4mm", "property": "orbital make-up of the electronic states", "method": {"name": "r²SCAN+rVV10, with Löwdin's projections of the states", "program": "our DFT code", "known_error": "In our tests on 61 crystals, our DFT code and VASP agreed within 0.05 eV on a centre and 1 point on a share nine times in ten, but another choice of orbitals often changes a share by 10 to 60% of itself, and typically moves a centre by 0.1 eV, or by 0.3 for an early metal's d and 0.7 for a metal's p."}, "notes": ["Our DFT code projects the states on free atoms' orbitals, made orthogonal by Löwdin's method, and our own script averages over energy, so counts and shares are approximate.", "A shell's centre is the mean energy of the middle 80% of its filled states, over all its element's atoms, and its marks are the means around their 10% and 90% points. Its count includes its share of the bonds, so a formally empty shell has one too.", "Energies are from the Fermi level, and states are counted down to −12 eV, or −17 for K 3p, Eu 5d, Te 5s and Te 5p. A shell may have gaps between its marks, so its centre is a mean and needn't be a level. Weight in a distant band can pull a mark far out, and the centre too.", "Densities of states are of both spins, and are converged to about 5%, except beside narrow peaks and in dips. Those at the Fermi level are averaged over about 0.1 eV, so beside a steep edge they take in its tail.", "The empty d shell of K isn't projected on, though those of Ca, Sr and Ba are. So the other atoms' figures take in part of that weight, and can read up to about a fifth higher than they would beside one of those three.", "The rest of the states lies in shells that aren't named, such as most elements' outer s, or in no orbital, as between the atoms. Most metals' empty p shells aren't projected on, so their neighbours' counts and shares take in part of that weight.", "The d shell of Eu is wide enough to take in part of the neighbours' states, so its weight in the filled states and at the Fermi level can be too high.", "These states are calculated without spin–orbit coupling, which would split Eu 4f and Te 5p.", "The remaining notes are on the crystal's structure and ground state.", "r²SCAN puts Eu's filled 4f levels too high, which narrows the gap of a compound of divalent Eu or closes it, and its volume can be 5% too small."], "caution": "The crystal's structure or ground state is in some doubt; see the notes after the results.", "values": {"filled_shells": {"K 3p": {"electrons_per_atom": 6.0, "centre_eV": -14.22, "lower_mark_eV": -14.3, "upper_mark_eV": -14.2}, "Ag 4d": {"electrons_per_atom": 9.9, "centre_eV": -4.34, "lower_mark_eV": -5.1, "upper_mark_eV": -2.8}, "Eu 5d": {"electrons_per_atom": 1.7, "centre_eV": null, "lower_mark_eV": null, "upper_mark_eV": -1.1}, "Eu 4f": {"electrons_per_atom": 6.8, "centre_eV": -0.22, "lower_mark_eV": -0.4, "upper_mark_eV": -0.1}, "Te 5s": {"electrons_per_atom": 1.8, "centre_eV": -11.27, "lower_mark_eV": -12.5, "upper_mark_eV": -7.7}, "Te 5p": {"electrons_per_atom": 4.5, "centre_eV": -2.8, "lower_mark_eV": -5.1, "upper_mark_eV": -0.8}}, "states_at_the_fermi_level_per_eV_per_atom": 0.58, "mean_states_per_eV_per_atom_in_ranges_from_the_fermi_level": {"−1.5 to 0 eV": 1.06, "−0.3 to 0 eV": 2.64, "0 to 0.3 eV": 0.19, "0 to 1.5 eV": 0.12}, "shares_at_the_fermi_level_percent": {"Eu 4f": 73, "Te 5p": 22, "Ag 4d": 2, "Eu 5d": 1, "Te 5s": 1, "the rest": 1}, "states_at_the_fermi_level_per_eV_per_atom_of_its_element": {"Ag 4d": 0.041, "Eu 5d": 0.066, "Eu 4f": 3.35, "Te 5s": 0.011, "Te 5p": 0.25}}, "structure": {"cell": {"a": 4.458, "c": 11.588}, "sites": [["K", "1a", 0, 0, 0], ["Ag", "2c", 0.5, 0, 0.2739], ["Eu", "1b", 0.5, 0.5, 0.53], ["Te", "1a", 0, 0, 0.4416], ["Te", "1b", 0.5, 0.5, 0.1244], ["Te", "2c", 0.5, 0, 0.7484]], "relaxed_in": "r²SCAN+rVV10", "starting_structure": "a calculated one, made by putting other elements into a structure from the Materials Project or the Crystallography Open Database and relaxing it with the learned potential PET-OMat"}, "ground_state": {"method": "r²SCAN+rVV10", "program": "our DFT code", "energy_above_hull_meV_per_atom": 0, "magnetic_order": "ferromagnetic", "kind_of_order_is_decided_in_this_method": false}, "notes_on_the_results": {"notes": ["Part of Eu 5d lies far down, among the s bands, which pull its lower mark down to −11.5 eV, and can pull its centre too, which comes out at −3.98 eV, so neither is given as a value.", "Within 1.5 eV of the Fermi level the density of states, per eV and atom and averaged over about 0.1 eV, is highest (3.32) at −0.25 eV. It stays above half of that from −0.33 to −0.08 eV. Within 1.5 eV of the Fermi level it is lowest (0.099) at +0.85 eV.", "The remaining notes are on the crystal's structure and ground state.", "The magnetic order is undecided, since the lowest states are too close to rank with confidence.", "r²SCAN+rVV10 can choose the wrong magnetic order in a metal."]}, "run_times": {"this_property": ["Our DFT code, r²SCAN+rVV10 single point with density of states (8 atoms, 192 k-points, 1,350-point k-mesh for the density of states, spin-polarised): 94 s on 16 vCPUs (Intel Xeon)."]}}